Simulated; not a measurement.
{"formula": "Na3AsS3", "space_group": "P2_13", "property": "point defect", "of": {"defect": "interstitial Na"}, "method": {"name": "HSE06 supercell at one k-point, with the atoms held where r²SCAN left them after a search in PBEsol, and corrected for its size", "program": "VASP 6.6.1, with our DFT code for the band gap and the permittivities, and pydefect 0.10.1 for the correction"}, "notes": ["Charges from +1 to −1 were calculated, in a supercell of 56 atoms whose images lie 12.1 Å apart. There, at one mean-value k-point, away from Γ, VASP relaxed seven defect structures with PBEsol, and then, with r²SCAN, the best at each charge that the defect held. A relaxation stops, often at its first step in the second functional, once it is predicted to gain under 4 meV more in the first or 8 meV in the second, and that gain is counted. One that runs out of steps may have up to 50 meV left. The size correction (after Kumagai and Oba) uses a static permittivity of 9.9.", "Only its likeliest places were calculated, so a lower one may have been missed. Only the nearest neighbours are listed, so longer bonds may be left out.", "The remaining notes are on the crystal's structure and ground state.", "The gap in r²SCAN is typically 20 to 30% too narrow, by our tests."], "caution": "Some of these results are doubtful; see the notes after them.", "values": {"host_band_gap_eV": 3.43, "stable_charges": [1, 0], "further_charges_may_be_stable": true, "transition_levels": [{"charges": "+1/0", "above_valence_band_eV": 2.3, "below_conduction_band_eV": 1.13}]}, "structure": {"cell": {"a": 8.533}, "sites": [["Na", "4a", 0.0814, 0.0814, 0.0814], ["Na", "4a", 0.3115, 0.3115, 0.3115], ["Na", "4a", 0.8183, 0.8183, 0.8183], ["As", "4a", 0.5278, 0.5278, 0.5278], ["S", "12b", 0.0016, 0.2245, 0.3948]], "relaxed_in": "r²SCAN", "starting_structure": "a measured one from the Crystallography Open Database"}, "ground_state": {"method": "r²SCAN", "program": "our DFT code", "energy_above_hull_meV_per_atom": 0, "magnetic_order": "none"}, "notes_on_the_results": {"notes": ["VASP then ran HSE06 on three of the defect's structures and on the perfect cell, with the atoms held. Those are the states that were stable in r²SCAN or might become so, and the hybrid hasn't tested any other charge. The valence-band top is the perfect cell's highest level, moved by r²SCAN's step from its k-point to the true top, and the gap of 3.4 eV is HSE06's by our DFT code.", "The study in r²SCAN has these doubts. A charge more negative than 0 would be unusual for this defect, and isn't counted. Whether a charge more negative than 0 is stable isn't known, since that turns on an energy that this method can't give. The hybrid ran only on its structures, so a level beside a charge of −1 isn't settled here either.", "As the Fermi level rises through the gap, the defect's charge seems to go from +1 to 0, then −1. (+1/0) lies 2.30 eV above the valence-band top and 1.13 eV below the conduction-band bottom. (0/−1) isn't settled, and came out 2.35 eV above the valence-band top and 1.08 eV below the conduction-band bottom.", "Counting from the valence-band top, the study from r²SCAN's energies, in the same gap, has (+1/0) at 2.18 eV; (0/−1) at 2.40 eV. Not all of that study's levels are settled.", "At a charge of +1, it has 4 S at 2.61 to 2.89 Å, 1 As at 2.76 Å and 3 Na at 2.87 to 2.99 Å, and one Na atom has moved 1.1 Å away from it. At a charge of 0, with one unpaired electron and 63% of the atoms' spin on one As, it has 4 S at 2.63 to 2.80 Å, 3 Na at 2.84 to 3.01 Å and 1 As at 2.86 Å, and one As atom has moved 0.9 Å away from it. At a charge of −1, it has 5 S at 2.64 to 3.10 Å, 1 As at 2.73 Å and 3 Na at 2.79 to 3.20 Å, and one S atom has moved 1.2 Å away from it.", "At a charge of −1 the defect has more electrons than its kind usually holds. The extra electrons may be trapped on the host's atoms beside it, and no run shows whether they would be lower if trapped far away.", "HSE06 often makes so wide a gap too narrow, by a few tenths of an eV or, in the widest, by over 2 eV, so levels may lie further from one edge or both than is given, and one just inside the true gap may be missed.", "The remaining notes are on the crystal's structure and ground state.", "Learned potentials relaxed some other structures of this formula and put them higher, and DFT didn't calculate them, so one may still be lower."], "on_the_method": {"known_error": "This sort of defect wasn't checked systematically, but donors' levels deeper than 0.1 eV were 0.3 eV from measured ones on average, and anion vacancies' 0.5 eV."}}, "run_times": {"this_property": ["Our DFT code, r²SCAN single point (28 atoms, 3×3×3 k-mesh): 9 s on 4 vCPUs (Intel Xeon 6975P-C).", "Our DFT code, HSE06 single point with band energies (28 atoms, 3×3×3 k-mesh, bands at 2 k-points): 3.1 min on 16 vCPUs (Intel Xeon).", "Our DFT code, r²SCAN single point with band energies (28 atoms, 32 k-points, bands at 4 k-points): 14 s on 4 vCPUs (AMD EPYC).", "Our DFT code, r²SCAN DFPT Γ-point phonons, permittivity and Born charges with their ground state (28 atoms, 32 k-points, further k-points of its own for the field's response): 88 s on 16 vCPUs (AMD EPYC).", "pydefect, finite-size charge corrections, 9 runs: 2 to 4 s each on 4 vCPUs, summing to 32 s.", "Its runs, timed or not, include those on the perfect crystal, and the semilocal search for the defect's structures."]}}